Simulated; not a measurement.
{"formula": "Yb2IrIn8", "space_group": "P4/mmm", "property": "orbital make-up of the electronic states", "method": {"name": "r²SCAN, with Löwdin's projections of the states", "program": "our DFT code", "known_error": "In our tests on 61 crystals, our DFT code and VASP agreed within 0.05 eV on a centre and 1 point on a share nine times in ten, but another choice of orbitals often changes a share by 10 to 60% of itself, and typically moves a centre by 0.1 eV, or by 0.3 for an early metal's d and 0.7 for a metal's p."}, "notes": ["Our DFT code projects the states on free atoms' orbitals, made orthogonal by Löwdin's method, and our own script averages over energy, so counts and shares are approximate.", "A shell's centre is the mean energy of the middle 80% of its filled states, over all its element's atoms, and its marks are the means around their 10% and 90% points. Its count includes its share of the bonds, so a formally empty shell has one too.", "Energies are from the Fermi level, and states are counted down to −12 eV, or −17 for Yb 5d, In 5s and In 5p. A shell may have gaps between its marks, so its centre is a mean and needn't be a level. Weight in a distant band can pull a mark far out, and the centre too.", "Densities of states are of both spins, and are converged to about 5%, except beside narrow peaks and in dips. Those at the Fermi level are averaged over about 0.1 eV, so beside a steep edge they take in its tail.", "The rest of the states lies in shells that aren't named, such as most elements' outer s, or in no orbital, as between the atoms. Most metals' empty p shells aren't projected on, so their neighbours' counts and shares take in part of that weight.", "The d shell of Yb is wide enough to take in part of the neighbours' states, so its weight in the filled states and at the Fermi level can be too high.", "The remaining notes are on the crystal's structure and ground state.", "r²SCAN binds trivalent Yb too weakly, by about 0.6 eV for each Yb atom beyond its usual error, and divalent YbCl₂ by 0.4, in our tests against measurement. It also puts Yb's filled 4f levels too high, which narrows the gap of a compound of divalent Yb or closes it."], "structure": {"cell": {"a": 4.617, "c": 12.083}, "sites": [["Yb", "2g", 0, 0, 0.3077], ["Ir", "1a", 0, 0, 0], ["In", "2e", 0, 0.5, 0.5], ["In", "2h", 0.5, 0.5, 0.3079], ["In", "4i", 0, 0.5, 0.124]], "relaxed_in": "r²SCAN", "starting_structure": "a calculated one from the Materials Project"}, "values": {"filled_shells": {"Yb 5d": {"electrons_per_atom": 2.2, "centre_eV": -3.05, "lower_mark_eV": -7.3, "upper_mark_eV": -0.5}, "Yb 4f": {"electrons_per_atom": 13.7, "centre_eV": -0.47, "lower_mark_eV": -0.6, "upper_mark_eV": -0.4}, "Ir 5d": {"electrons_per_atom": 8.2, "centre_eV": -2.62, "lower_mark_eV": -4.4, "upper_mark_eV": -1.1}, "In 5s": {"electrons_per_atom": 1.0, "centre_eV": -5.64, "lower_mark_eV": -8.6, "upper_mark_eV": -2.1}, "In 5p": {"electrons_per_atom": 1.9, "centre_eV": -3.2, "lower_mark_eV": -7.4, "upper_mark_eV": -0.7}}, "states_at_the_fermi_level_per_eV_per_atom": 0.37, "mean_states_per_eV_per_atom_in_ranges_from_the_fermi_level": {"−1.5 to 0 eV": 2.12, "−0.3 to 0 eV": 0.55, "0 to 0.3 eV": 0.36, "0 to 1.5 eV": 0.39}, "shares_at_the_fermi_level_percent": {"In 5p": 40, "Yb 4f": 23, "Yb 5d": 19, "In 5s": 8, "Ir 5d": 7, "the rest": 3}, "states_at_the_fermi_level_per_eV_per_atom_of_its_element": {"Yb 5d": 0.4, "Yb 4f": 0.47, "Ir 5d": 0.29, "In 5s": 0.04, "In 5p": 0.21}}, "ground_state": {"method": "r²SCAN", "program": "our DFT code", "energy_above_hull_meV_per_atom": 1, "magnetic_order": "none"}, "notes_on_the_results": {"notes": ["Within 1.5 eV of the Fermi level the density of states, per eV and atom and averaged over about 0.1 eV, is highest (10.93) at −0.45 eV. It stays above half of that from −0.58 to −0.38 eV. Within 1.5 eV of the Fermi level it is lowest (0.34) at +0.30 eV.", "These states are calculated without spin–orbit coupling, which would split In 5p, Ir 5d and Yb 4f.", "The remaining notes are on the crystal's structure and ground state.", "Spin–orbit coupling takes the ground state's density of states at the Fermi level from 0.37 to 0.51 per eV per atom."]}, "run_times": {"this_property": ["Our DFT code, r²SCAN single point with density of states (11 atoms, 192 k-points, 1,176-point k-mesh for the density of states): 38 s on 16 vCPUs (AMD EPYC)."]}}